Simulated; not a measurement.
{"formula": "Ba2FePtO6", "space_group": "R-3m", "property": "plasma frequency and Fermi velocity", "method": {"name": "r²SCAN+U (U = 2.5 eV on Fe)", "program": "The DFT code and BoltzTraP2 26.3.1", "known_error": "In our tests on 28 metals, its plasma frequencies missed the measured ones by 13% in the median and were mostly too high, most of all in the magnets Fe and FeSn, at 1.7 and 2.6 times the measured."}, "notes": ["BoltzTraP2 interpolated the bands from 213 irreducible k-points. The sums over the Fermi surface are at 300 K, without spin–orbit coupling. The plasma frequency is Drude's, unscreened. All electrons are taken to have one mean free path λ, which isn't calculated. Correlations that make electrons heavier are left out.", "These figures depend on the U, and this method can leave a real Mott insulator metallic.", "These are the figures of the magnetic order that is given, and can change much with that order.", "The remaining notes are on the crystal's structure and ground state.", "The magnetic orders were compared without spin–orbit coupling, which is strong on Pt, and can change which is lowest.", "r²SCAN+U can choose the wrong magnetic order, or give one to a crystal that really has none."], "caution": "The crystal's structure or ground state is in some doubt; see the notes after the results.", "values": {"plasma_frequency_eV": 0.51, "rms_fermi_velocity_1e5_m_per_s": 0.7, "resistivity_times_mean_free_path_1e-16_ohm_m2": 139, "lowest_plasma_frequency_eV": 0.4, "highest_plasma_frequency_eV": 0.56, "resistivity_times_mean_free_path_along_best_axis_1e-16_ohm_m2": 122, "resistivity_times_mean_free_path_along_worst_axis_1e-16_ohm_m2": 195, "spin_polarisation_of_current_percent": -100}, "structure": {"cell": {"a": 5.767, "c": 28.607}, "sites": [["Ba", "6c", 0, 0, 0.1279], ["Ba", "6c", 0, 0, 0.2856], ["Fe", "6c", 0, 0, 0.4059], ["Pt", "3a", 0, 0, 0], ["Pt", "3b", 0, 0, 0.5], ["O", "18h", 0.154, 0.846, 0.4567], ["O", "18h", 0.1635, 0.8365, 0.0402]], "relaxed_in": "r²SCAN+U (U = 2.5 eV on Fe)", "starting_structure": "a calculated one from the Alexandria database"}, "ground_state": {"method": "r²SCAN+U", "program": "dft", "energy_above_hull_meV_per_atom": 10, "magnetic_order": "ferrimagnetic", "kind_of_order_is_decided_in_this_method": false}, "notes_on_the_results": {"notes": ["The plasma frequency is 0.56 eV in the ab plane and 0.40 along c, with a root mean square of 0.51.", "The resistivity times λ is 122 × 10⁻¹⁶ Ω m² in the ab plane and 195 along c, with a harmonic mean of 139.", "The mean plasma frequency is 0.02 eV for the majority spin and 0.51 eV for the minority spin, which add in squares. In these sums the two spins have 0.00 and 0.28 states per eV and atom. With one relaxation time, the current's spin polarisation is 100%, in favour of the minority spin.", "The remaining notes are on the crystal's structure and ground state.", "The magnetic order is undecided, since the lowest states are too close to rank with confidence.", "In its magnetic order, a distortion shifts atoms by up to 0.03 Å, which is averaged out in the structure that is given.", "The crystal comes out as a metal with its U, which suits insulators: a U favours moments, and an order of charges or orbitals that would open a gap can be missed.", "Spin–orbit coupling takes the ground state's density of states at the Fermi level from 0.33 to 0.49 per eV per atom."]}, "run_times": {"this_property": ["r²SCAN+U single point with band energies, 5 runs (20 atoms, 392 k-points, spin-polarised): from 29 s (bands at 35 k-points) to 2.0 min (bands at 320 k-points) on 16 vCPUs (AMD EPYC), summing to 6.4 min.", "BoltzTraP2, band interpolation and Boltzmann transport, 3 runs (20 atoms, 10 bands): from 3 s (98 irreducible k-points) to 4 s (213 irreducible k-points) on 4 vCPUs (AMD EPYC), summing to 11 s.", "Together these used 1.7 vCPU-hours."]}}